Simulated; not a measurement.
{"formula": "CuMnO2", "space_group": "C2/m", "property": "the elastic constants, and the bulk, shear and Young's moduli", "method": {"name": "small strains, starting from the crystal as relaxed in rev-vdW-DF2", "program": "VASP 6.6.1", "run_in": "rev-vdW-DF2", "as_run": ["VASP strained the relaxed crystal, in rev-vdW-DF2."], "by_quantity": ["bulk modulus: rev-vdW-DF2, Hill's mean"], "in_general": "The cell is strained slightly along each independent direction, its atoms are relaxed, and the elastic constants are read from the stresses, in the ground state's own method and magnetic order. The moduli are Hill's means for a dense polycrystal at 0 K. They say how a perfect crystal gives at first, and nothing of when it yields or breaks. Our DFT code, VASP or ABINIT gives the forces and stresses, and our own scripts fit the constants to them. Outside our DFT code they also relax the atoms, and they correct VASP's stress for its cutoff."}, "notes": ["VASP strained the relaxed crystal, in rev-vdW-DF2."], "caution": "Some of these results are doubtful; see the notes after them.", "structure": {"cell": {"a": 5.579, "b": 2.869, "c": 5.909, "beta": 103.71}, "sites": [["Cu", "2a", 0, 0, 0], ["Mn", "2d", 0, 0.5, 0.5], ["O", "4i", 0.0929, 0, 0.3202]], "relaxed_in": "rev-vdW-DF2", "starting_structure": "a calculated one from the Materials Project"}, "values": {"bulk_modulus_in_GPa": 116, "shear_modulus_in_GPa": 41, "Young's_modulus_in_GPa": 110}, "notes_on_the_results": {"notes": ["Elastic constants in GPa (atoms relaxed under strains of about 1%, x along a and y in the plane of a and b, averaged over magnetic domains): C₁₁ = 110, C₁₂ = 53.7, C₁₃ = 84.4, C₂₂ = 233, C₂₃ = 114, C₃₃ = 370, C₄₄ = 28.9, C₅₅ = 18.5, C₆₆ = 39.4, C₁₅ = 0.0, C₂₅ = −0.9, C₃₅ = 1.6, C₄₆ = −3.5.", "A polycrystal, by Hill's mean: bulk modulus 116 GPa, shear modulus 40.9 GPa, Young's modulus 110 GPa, Poisson's ratio 0.34. The crystal is so anisotropic that the mean is only a rough guide, since Reuss's and Voigt's bounds put the bulk modulus between 96.3 and 135 GPa and the shear modulus between 33.7 and 48.1 GPa."]}, "run_times": {"this_calculation": ["The learned potential PET-OMat, finite-difference Hessian to precondition DFT's relaxation, 13 runs (8 atoms): 8 to 9 s each on 4 vCPUs (AMD EPYC), summing to 1.8 min.", "VASP, rev-vdW-DF2 relaxation in a fixed cell for the elastic constants, 13 runs (8 atoms, 637 k-points, spin-polarised): from 11 min to 25 min (both of those: 3 steps) on 16 vCPUs, summing to 3.7 h.", "Together these used 59 vCPU-hours."]}}